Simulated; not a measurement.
{"formula": "NaCaPO4", "space_group": "Cmcm", "property": "spin–orbit splittings at the band edges", "method": {"name": "r²SCAN with spin–orbit coupling", "program": "dft", "known_error": "In our tests on 11 semiconductors with no atom heavier than tellurium, r²SCAN's split-off energies were typically 5% under the measured ones (in Carrier and Wei, arXiv:cond-mat/0403409), while its gaps are usually too narrow, and its spin splittings have had only one test against measurement (Sakano et al., arXiv:1205.3005)."}, "notes": ["The bands, and so the gap, were made self-consistent with spin–orbit coupling, with no atom moved.", "The crystal has an inversion, which with time reversal keeps every level twofold, so no band's spins are split.", "The remaining notes are on the crystal's structure and ground state.", "The gap in r²SCAN is typically 20 to 30% too narrow, by our tests."], "values": {"r²SCAN_gap_without_the_coupling_eV": 5.57, "r²SCAN_gap_with_the_coupling_eV": 5.57, "valence_top_at": "Γ", "conduction_bottom_at": "Γ", "valence_spin_splitting_meV": 0, "valence_spin_splitting_coefficient_α_eV_Å": 0, "conduction_spin_splitting_meV": 0, "conduction_spin_splitting_coefficient_α_eV_Å": 0}, "structure": {"cell": {"a": 5.583, "b": 8.907, "c": 7.068}, "sites": [["Na", "4c", 0, 0.3157, 0.25], ["Ca", "4a", 0, 0, 0], ["P", "4c", 0, 0.6511, 0.25], ["O", "8f", 0, 0.2515, 0.5722], ["O", "8g", 0.2257, 0.5473, 0.25]], "relaxed_in": "r²SCAN", "starting_structure": "a calculated one from the Open Quantum Materials Database"}, "ground_state": {"method": "r²SCAN", "program": "dft", "energy_above_hull_meV_per_atom": 11, "magnetic_order": "none"}, "notes_on_the_results": {"notes": ["Without the coupling, neither edge is a threefold level that lies clear of the other bands, so no split-off energy is given.", "The remaining notes are on the crystal's structure and ground state.", "The crystal lies 11 meV per atom above another structure of this formula, one from the Materials Project in space group Pna2_1."]}, "run_times": {"this_property": ["r²SCAN+SOC single point with band energies (14 atoms, 60 k-points, with a search for the band edges over many further k-points): 24 s on 16 vCPUs (Intel Xeon)."]}}